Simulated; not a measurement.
{"formula": "RbHgBrCl2", "space_group": "Cmcm", "property": "refractive index and optical absorption", "method": {"name": "r²SCAN+rVV10 by independent particles, moved to HSE06's gap, without excitons, local fields, phonons or spin–orbit coupling", "program": "dft", "known_error": "In our tests on 54 crystals with direct gaps over 1.2 eV, it missed the refractive index measured below the gap by 3% on average, while Abbe numbers were about a quarter too high, and absorption near the edge was often only half the measured."}, "notes": ["If p, d or f levels of Hg form a band edge, spin–orbit coupling mixes them, which can brighten a weak or forbidden transition, though not one that parity forbids.", "The onsets share the error of HSE06's gap. In our tests on 150 semiconductors to which it gave 1 to 4 eV, HSE06 missed the measured gap by 0.3 eV on average, and was up to about 1 eV too narrow in ionic ones.", "The remaining notes are on the crystal's structure and ground state.", "The gap of a halide in r²SCAN+rVV10 is typically 25 to 35% too narrow, by our tests."], "caution": "Some of these results are doubtful; see the notes after them.", "values": {"refractive_index_at_long_wavelengths": 1.87, "electronic_permittivity": 3.5, "refractive_index_at_589_nm": 1.94, "refractive_index_at_589_nm_by_polarisation": {"along a": 1.93, "along b": 1.95, "along c": 1.93}, "birefringence_at_long_wavelengths": 0.038, "birefringence_at_589_nm": 0.017, "abbe_number": 17, "onset_of_direct_absorption_at_1_per_μm_eV": 3.65, "onset_above_band_gap_eV": 0.79, "onset_of_direct_absorption_at_10_per_μm_eV": 3.82, "direct_absorption_at_589_nm_per_μm": 0, "efficiency_of_an_ideal_solar_cell_0.5_μm_thick_by_direct_absorption_percent": 0.6}, "structure": {"cell": {"a": 4.386, "b": 16.229, "c": 8.757}, "sites": [["Rb", "4c", 0, 0.2923, 0.25], ["Hg", "4a", 0, 0, 0], ["Br", "4c", 0, 0.5044, 0.25], ["Cl", "8f", 0, 0.1482, 0.5027]], "relaxed_in": "r²SCAN+rVV10", "starting_structure": "a calculated one from the Alexandria database"}, "ground_state": {"method": "r²SCAN+rVV10", "program": "dft", "energy_above_hull_meV_per_atom": 33, "magnetic_order": "none"}, "notes_on_the_results": {"notes": ["Every transition is moved up by 0.71 eV, which makes the least direct gap 3.07 eV, as in HSE06. The band gap in HSE06 is 2.87 eV, and without phonons nothing is absorbed between the two.", "The transition across r²SCAN+rVV10's least direct gap, at Γ, is forbidden or nearly so: its Kane energy 2|p|²/m is under 0.01 eV. The first transition at that point whose mean Kane energy is 1 eV or more lies 0.61 eV higher.", "Direct absorption that is under 1 per μm, but can still matter in a thick piece, begins at the least direct gap of 3.07 eV.", "The polarisations' onsets lie close together: their spread, from where one reaches 1 per μm to where all do, is 0.07 eV.", "Up to 10 eV, the mean ε₂, smoothed by 0.1 eV, has peaks of 2.9 at 4.8 eV, 4.1 at 6.8 eV and 2.8 at 8.7 eV.", "Sunlight (AM1.5G) offers 2.6 mA/cm² above the band gap of 2.87 eV, of which a film 500 nm thick on a mirror, with no reflection at its front, absorbs 0.3 by direct transitions. With only the radiative loss of a perfect absorber with that gap, a film's efficiency would be 0.6%.", "Spin–orbit coupling, which is left out, narrows the least direct gap by 0.12 eV, and may move the onsets by as much."]}, "run_times": {"this_property": ["HSE06 single point with band energies (10 atoms, 48 k-points, bands at 2 k-points): 24 s on 16 vCPUs (Intel Xeon).", "r²SCAN+rVV10 single point with independent-particle optics (10 atoms, 60 k-points, 30-point k-mesh for the optics, 105 bands, k·p interpolation between the k-points): 79 s on 4 vCPUs (Intel Xeon).", "r²SCAN+rVV10 single point with independent-particle optics (10 atoms, 60 k-points, 1 k-point for the optics, 20 empty bands): 36 s on 4 vCPUs (Intel Xeon).", "Together these used 14 vCPU-minutes."]}}